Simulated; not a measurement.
{"formula": "Ca2SiO4", "space_group": "P2_1/c", "property": "point defect", "of": {"defect": "interstitial O"}, "method": {"name": "r²SCAN supercell at one k-point, searched from several starting structures in PBEsol, corrected for its size, and set against HSE06's band edges", "program": "VASP 6.6.1, with our DFT code for the band edges and the permittivity, and pydefect 0.10.1 for the correction", "known_error": "This sort of defect wasn't checked systematically, but donors' levels deeper than 0.1 eV were 0.4 eV from measured ones on average, and anion vacancies' 0.6 eV; formation energies were 0.5 eV off for Schottky and Frenkel pairs, nearly all in halides, and a like calculation of neutral oxygen vacancies was 0.8 eV off."}, "notes": ["Charges from 0 to −2 were calculated, in a supercell of 112 atoms whose images lie 11.5 Å apart. There, at one mean-value k-point, away from Γ, VASP relaxed nine defect structures with PBEsol, and then, with r²SCAN, the best at each charge that the defect held. A relaxation stops, often at its first step in the second functional, once it is predicted to gain under 4 meV more in the first or 8 meV in the second, and that gain is counted. One that runs out of steps may have up to 50 meV left. The size correction (after Kumagai and Oba) uses a static permittivity of 11.0 to 13.6 by axis.", "The remaining notes are on the crystal's structure and ground state.", "A real form can lie above another if it is made at high pressure or temperature. DFT can also misrank two forms, as r²SCAN puts rutile above anatase, and hcp Co above bcc.", "The gap in r²SCAN is typically 20 to 30% too narrow, by our tests."], "caution": "Some of these results are doubtful; see the notes after them.", "values": {"host_band_gap_eV": 6.64, "stable_charges": [0, -1, -2], "further_charges_may_be_stable": true, "transition_levels": [{"charges": "0/-1", "above_valence_band_eV": 2.85, "below_conduction_band_eV": 3.79}, {"charges": "-1/-2", "above_valence_band_eV": 3.06, "below_conduction_band_eV": 3.58}], "formation_energy_with_fermi_level_at_valence_band_top_eV": {"0": 2.71, "-1": 5.56, "-2": 8.63}, "formation_energy_with_fermi_level_in_mid_gap_eV": 1.98, "growth_for_these_energies": {"favours_the_defect": "most", "chemical_potentials_from_elements_at_0_K_eV": {"O": -1.1}, "in_equilibrium_with": ["O₂ gas at 1000 K and 1 bar"]}, "opposite_growth": {"chemical_potentials_from_elements_at_0_K_eV": {"O": -5.16}, "in_equilibrium_with": ["solid CaO from the Materials Project", "solid CaSi₂ from the Materials Project"], "adds_to_formation_energy_eV": 4.06}, "unpaired_electrons": {"0": 0, "-1": 1, "-2": 0}, "capture_of_a_carrier": {"charge_before": -1, "captures": "electron", "zero_phonon_line_eV": 3.58, "relaxation_energy_eV": 1.77, "mean_phonon_energy_meV": 75, "huang_rhys_factor": 23.6, "classical_barrier_to_nonradiative_capture_eV": 0.46, "emission_peak_if_radiative_eV": 1.81, "emission_width_at_300_K_eV": 0.91}}, "structure": {"cell": {"a": 5.505, "b": 6.738, "c": 10.387, "beta": 117.03}, "sites": [["Ca", "4e", 0.017, 0.0023, 0.2985], ["Ca", "4e", 0.2952, 0.6562, 0.5688], ["Si", "4e", 0.3494, 0.2184, 0.5817], ["O", "4e", 0.1499, 0.1679, 0.1375], ["O", "4e", 0.2752, 0.1704, 0.9271], ["O", "4e", 0.2755, 0.5138, 0.0583], ["O", "4e", 0.3287, 0.7501, 0.3066]], "relaxed_in": "r²SCAN", "starting_structure": "a measured one from the Crystallography Open Database"}, "ground_state": {"method": "r²SCAN", "program": "our DFT code", "energy_above_hull_meV_per_atom": 14, "magnetic_order": "none"}, "notes_on_the_results": {"notes": ["Aligned by the mean electrostatic potential, HSE06's valence-band top lies 0.80 eV below r²SCAN's, and its conduction-band bottom 0.20 eV above r²SCAN's, whose gap is 5.64 eV with the supercell's settings. Unless it is said below, a deep level stays put while those edges move, so its depth changes by that edge's shift.", "At a charge of −2, it has 1 Si at 1.68 Å and 2 Ca at 2.11 to 2.22 Å, and one O atom has moved 0.7 Å away from it. At a charge of −1, with one unpaired electron and 87% of the atoms' spin on two O, it has 1 Si at 1.71 Å and 2 Ca at 2.23 Å. At a charge of 0, it has 1 O at 1.48 Å.", "From its element at 0 K, whatever else that would form, it costs 1.10 eV less.", "At a charge of −1 the defect can capture an electron from the conduction-band bottom, which frees 3.58 eV. The atoms then move, by 3.1 amu^½ Å in mass-weighted distance, and give 1.77 eV to phonons, so the emission peaks at 1.81 eV. Of that relaxation, 0.45 eV is the correction for the cell's size, mostly for the ions' polarisation beyond it. The motion and its forces are only those within the cell. By the forces that set off that motion, the phonons' mean energy is 75 meV, and so the Huang–Rhys factor is 24. That makes the band 0.86 eV wide at half its height in the cold, and 0.91 eV at 300 K. The two states' parabolas cross 0.46 eV up, which is the classical barrier to capture without light. Any error in HSE06's gap passes into these energies. Stiff modes rule the phonons' mean energy, so the Huang–Rhys factor is a lower bound. The electron is taken from its band's edge, though by this method it first traps itself in this crystal, by 0.65 eV, which would lower the zero-phonon line by as much. In our tests in GaN, this method's emission peaks were 0.15 to 0.9 eV too low.", "No run was made at a positive charge, since the search stops where PBEsol shows no level of the defect's own for more holes, so such a state isn't ruled out.", "O₂ is taken as no richer than at 1000 K and 1 bar, and all else is at 0 K. With the Fermi level less than 2.33 eV below the conduction-band bottom its energy is below zero, so it would form until it had pushed the Fermi level back.", "The charge −1 is stable by only 0.11 eV, which is within this method's error, so it may not be stable at all. Each charge's spin was chosen in PBEsol, at a k-point that splits degenerate levels, so a higher one may be the true one. Only its likeliest places were calculated, so a lower one may have been missed. Only the nearest neighbours are listed, so longer bonds may be left out. HSE06 often makes so wide a gap too narrow, by a few tenths of an eV or, in the widest, by over 2 eV, so levels may lie further from one edge or both than is given, and one just inside the true gap may be missed. The edges' error also passes into the formation energies of charged states, and of those with a shallow or localised carrier.", "The remaining notes are on the crystal's structure and ground state.", "The crystal lies 14 meV per atom above another structure of this formula, a measured one (COD 9014595) in space group Pnma."]}, "run_times": {"this_property": ["Our DFT code, r²SCAN single point (28 atoms, 30 k-points): 12 s on 4 vCPUs (AMD EPYC).", "Our DFT code, HSE06 single point (28 atoms, 18 k-points): 55 s on 16 vCPUs (AMD EPYC).", "Our DFT code, r²SCAN single point with band energies (28 atoms, 72 k-points, bands at 4 k-points): 8 s on 16 vCPUs (AMD EPYC).", "Our DFT code, r²SCAN DFPT Γ-point phonons, permittivity and Born charges with their ground state (28 atoms, 30 k-points, further k-points of its own for the field's response): 61 s on 16 vCPUs (AMD EPYC).", "pydefect, finite-size charge corrections, 8 runs: 2 to 3 s each on 4 vCPUs (AMD EPYC), summing to 20 s.", "Its runs, timed or not, include those on the perfect crystal, and any on an element, but not those behind its hull of competing phases."]}}